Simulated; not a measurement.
{"formula": "La8PdSn2", "space_group": "C2/m", "property": "electric field gradients and quadrupole couplings", "method": {"name": "r²SCAN", "program": "our DFT code", "known_error": "In our tests on 74 crystals, 83 quadrupole couplings of various elements lay typically 10% from the measured ones, and within 25% four times in five, though small ones can be far off."}, "notes": ["The gradients are for atoms at rest. Vzz is the tensor's principal value of largest size. A coupling is the size of eQVzz/h, for the isotope's tabulated quadrupole moment Q (Stone, IAEA, INDC(NDS)-0833, 2021). A site's number counts its element's sites in the structure's order.", "Spin–orbit coupling is left out, which can move the gradients at and beside Sn. In our tests it moved some heavy elements' by next to nothing, and Bi's in Bi₂Se₃ by over half.", "The gradient at Pd is what is left of large parts that cancel. In our repeats of gradients over 0.3 × 10²¹ V/m² that passed our other checks, our DFT code's and VASP's sizes differed by over a quarter at 3 of 36 sites of Pd and 12 of 55 of Pt."], "caution": "Some of these results are doubtful; see the notes after them.", "structure": {"cell": {"a": 20.256, "b": 5.248, "c": 7.08, "beta": 107.09}, "sites": [["La", "4i", 0.0889, 0, 0.4572], ["La", "4i", 0.1505, 0, 0.9889], ["La", "4i", 0.2828, 0, 0.6921], ["La", "4i", 0.486, 0, 0.21], ["Pd", "2a", 0, 0, 0], ["Sn", "4i", 0.3231, 0, 0.2645]], "relaxed_in": "r²SCAN", "starting_structure": "a calculated one from the Alexandria database"}, "values": {"sites": {"La1": {"Vzz_1e21_V_per_m2": 2.78, "asymmetry": 0.81, "Vzz_axis": "along b", "isotope": "139La", "quadrupole_coupling_size_MHz": 13.8, "highest_NQR_line_MHz": 2.76}, "La2": {"Vzz_1e21_V_per_m2": -13.3, "asymmetry": 0.36, "Vzz_axis": "towards a neighbouring Pd", "isotope": "139La", "quadrupole_coupling_size_MHz": 66.4, "highest_NQR_line_MHz": 14.0}, "La3": {"Vzz_1e21_V_per_m2": -11.4, "asymmetry": 0.11, "Vzz_axis": "at 31° to its shortest bond (to Sn)", "isotope": "139La", "quadrupole_coupling_size_MHz": 56.8, "highest_NQR_line_MHz": 12.1}, "La4": {"Vzz_1e21_V_per_m2": 9.21, "asymmetry": 0.95, "Vzz_axis": "at 68° to its shortest bond (to Pd)", "isotope": "139La", "quadrupole_coupling_size_MHz": 45.9, "highest_NQR_line_MHz": 8.88}, "Pd": {"Vzz_1e21_V_per_m2": -1.61, "asymmetry": 0.5, "isotope": "105Pd", "quadrupole_coupling_size_MHz": 25.7, "highest_NQR_line_MHz": 7.37}, "Sn": {"Vzz_1e21_V_per_m2": 6.09, "asymmetry": 0.54}}}, "ground_state": {"method": "r²SCAN", "program": "our DFT code", "energy_above_hull_meV_per_atom": 44, "magnetic_order": "none"}, "notes_on_the_results": {"notes": ["At Pd and Sn, a coarser mesh of k-points may change the gradient by up to a quarter, or by 0.04 × 10²¹ V/m² where it is small.", "Where the asymmetry is near 1, Vzz's sign and axis say little."]}, "run_times": {"this_property": ["Our DFT code, r²SCAN single point with electric field gradients, 2 runs (11 atoms): 14 s (240 k-points) and 30 s (576 k-points) on 16 vCPUs (AMD EPYC)."]}}